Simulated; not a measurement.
{"formula": "Mg2Sn2AsP3", "space_group": "C2", "property": "surface energy and band edges", "of": {"face": "(0 0 1)", "terminations": ["As, with Mg at 0.68 Å beneath it as cut", "Mg, with P at 0.67 Å beneath it as cut"]}, "method": {"name": "r²SCAN+rVV10 on a slab", "program": "dft"}, "notes": ["The cut breaks 5.2 Mg–P (2.54 Å), 2.6 Mg–As (2.60 Å) and 2.6 Sn–As (2.59 Å) bonds per nm², for the two new faces together.", "The slab's two sides differ, so its energy and stress are their means, and any pair of numbers is in the order of the terminations.", "The slab is bare and stoichiometric. A learned potential (PET-OMat) chose its cut.", "The values leave out spin–orbit coupling.", "The remaining notes are on the crystal's structure and ground state.", "The gap in r²SCAN+rVV10 is typically 20 to 30% too narrow, by our tests."], "caution": "Some of these results are doubtful; see the notes after them.", "values": {"mean_surface_energy_J_per_m2": null, "ionisation_energy_eV": null, "electron_affinity_eV": null}, "structure": {"cell": {"a": 12.981, "b": 5.911, "c": 5.949, "beta": 117.08}, "sites": [["Mg", "4c", 0.129, 0, 0.871], ["Sn", "4c", 0.1257, 0.4899, 0.3791], ["As", "2a", 0, 0.7481, 0], ["P", "2b", 0, 0.2456, 0.5], ["P", "4c", 0.2496, 0.2421, 0.2555]], "relaxed_in": "r²SCAN+rVV10", "starting_structure": "a calculated one from the Open Quantum Materials Database", "slab": {"atoms": 32, "thickness_A": 21.2, "surface_cell": {"a": 5.91, "b": 7.13, "gamma": 65.5}}}, "ground_state": {"method": "r²SCAN+rVV10", "program": "dft", "energy_above_hull_meV_per_atom": 2, "magnetic_order": "none"}, "notes_on_the_results": {"notes": ["As cut, the slab has an electric field inside, from a polar cut or from charge that passes between its sides, and it wasn't relaxed. Another termination of this face needn't have one. Such a field tilts a slab's levels, and makes its energy depend on its thickness. So its figures are unreliable, and none is given as a value."], "on_the_method": {"known_error": "None applies, since it gives no value."}}, "run_times": {"this_property": ["The learned potential PET-OMat, first guess at the structure, which DFT may not use (8 atoms): 17 s on 4 vCPUs (AMD EPYC).", "The learned potential PET-OMat, screening and relaxations of candidate slabs, 3 runs (at most 128 atoms): from 57 s (1 face) to 4.1 min (15 faces) on 16 vCPUs, summing to 6.0 min.", "r²SCAN+rVV10 single point, 14 runs: from 6 s (8 atoms, 54 k-points) to 2.8 min (64 atoms, 6 k-points, cell with vacuum) on 4 vCPUs, summing to 13 min.", "r²SCAN+rVV10 single point, 4 runs: from 10 s (16 atoms, 90 k-points) to 92 s (32 atoms, 80 k-points, cell with vacuum) on 16 vCPUs, summing to 2.5 min.", "r²SCAN+rVV10 single point, 3 runs: from 4 s (8 atoms, 1,040 k-points) to 9 s (64 atoms, 40 k-points, cell with vacuum) on one H100 GPU, summing to 18 s.", "r²SCAN+rVV10 relaxation in a fixed cell, 2 runs (cell with vacuum, 5 steps): 84 s (24 atoms, 9 k-points) and 4.4 min (48 atoms, 6 k-points) on 4 vCPUs (Intel Xeon).", "r²SCAN+rVV10 relaxation in a fixed cell, 3 runs (cell with vacuum): from 16 s (24 atoms, 9 k-points, 5 steps) to 92 s (48 atoms, 6 k-points, 6 steps) on 16 vCPUs, summing to 2.5 min.", "r²SCAN+rVV10 single point with band energies (40 atoms, 9 k-points, bands at 20 k-points, cell with vacuum): 34 s on 16 vCPUs (AMD EPYC).", "r²SCAN+rVV10 single point with band energies (8 atoms, 32 k-points, bands at 1 k-point): 5 s on 4 vCPUs (Intel Xeon 6975P-C).", "HSE06 single point with band energies (8 atoms, 48 k-points, bands at 2 k-points): 37 s on 16 vCPUs (Intel Xeon).", "r²SCAN+rVV10 single point with band energies (8 atoms, 48 k-points, bands at 1 k-point): 6 s on 4 vCPUs (Intel Xeon 6975P-C).", "r²SCAN+rVV10 single point with band energies, 5 runs (cell with vacuum): from 71 s (40 atoms, 9 k-points, bands at 20 k-points) to 5.1 min (64 atoms, 15 k-points, bands at 18 k-points) on 16 vCPUs, summing to 13 min.", "r²SCAN+rVV10 single point, 4 runs: from 26 s (24 atoms, 4 k-points, cell with vacuum) to 75 s (40 atoms, 9 k-points, cell with vacuum) on 4 vCPUs (Intel Xeon), summing to 2.8 min.", "r²SCAN+rVV10 single point, 12 runs (cell with vacuum): from 8 s (48 atoms, 3 k-points) to 3.4 min (32 atoms, 100 k-points) on 16 vCPUs, summing to 9.5 min.", "r²SCAN+rVV10 single point (8 atoms, 1,200 k-points): 4 s on one H100 GPU.", "HSE06 single point, 6 runs (cell with vacuum): from 25 s (24 atoms, 4 k-points) to 4.2 min (48 atoms, 6 k-points) on 16 vCPUs, summing to 10 min.", "r²SCAN+rVV10 relaxation in a fixed cell, 7 runs (cell with vacuum): from 23 s (48 atoms, 6 k-points, 6 steps) to 3.3 min (64 atoms, 8 k-points, 7 steps) on 16 vCPUs, summing to 10 min.", "Together these used 16 vCPU-hours and 21 s of an H100.", "These runs were for 8 cuts of its faces together."]}}